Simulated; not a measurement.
{"material": "amorphous Al₂Ti₂O₇ on InAs", "family": "amorphous insulators on silicon, germanium and other cubic channels", "design": {"channel": "InAs", "host": "Ti", "guest": "Al", "share": 0.5, "nitrogen": 0}, "what": "one periodic stack of amorphous Al₂Ti₂O₇ and InAs(001), with two interfaces", "formula": "Al30In48Ti30As40O117", "method": "A stack is periodic, with two abrupt interfaces on InAs(001), and has no native oxide, interlayer, hydrogen or fixed charge. Both of the channel's faces end in In. The insulator has just enough extra anions to take the electrons of the faces' cut bonds. The insulator was melted and quenched between the faces by the learned potential PET-MAD, with every mass set to 25 u, under restraints that keep the channel whole, its back bonds free of anions, the anions apart and the film unpolarised. Then r²SCAN relaxed it for up to about eight steps at one k-point, with the channel's inner planes held, and lined up the two sides by the potentials at their atoms. The insulator's edges are medians over 6 cells of the glass alone, which PET-MAD quenched and r²SCAN relaxed. They are from PBE0 with 1/ε∞ of exact exchange, in one snapshot of PET-MAD's zero-point and 300 K vibrations. The channel's edges are HSE06's at r²SCAN's lattice, with the valence edge raised as spin–orbit coupling raises r²SCAN's. The code is our DFT code, but for the channel's lattice and spin–orbit shift and the glass's ε∞, which are VASP's.", "check_against_measurements": {"summary": "This method failed its check, against internal photoemission from one group on 12 channels and photoemission from seven groups on silicon. Between channels, a change in the insulator's conduction edge over the channel's valence edge was 0.68 eV off (root mean square), where 0.5 was allowed and predicting no change gives 0.70. A change of insulator was 0.69 eV off for electrons, against 0.64, and 0.87 for holes, against 0.92. Without silica, both were about twice as far off as predicting no change. Against internal photoemission, the conduction edges of insulators other than silica lay 0.5 eV too low on silicon, on average, and 0.5 eV too high on germanium. Barriers for holes were 0.7 eV too high on average, and Al₂O₃'s and HfO₂'s on silicon 0.9 to 2.3 eV too high. Nine of the alloy channels weren't compared, SiGe among them. The channel's gap, which the barrier for electrons subtracts, is unchecked, as are the density, the permittivity and the bonds.", "properties": {}}, "caveats": ["The potential feels no long-range field, and it sets where the ions near the interface end up, and so the interface's dipole. Melting eight pairs again in r²SCAN moved their mean barriers by up to 0.7 eV, and the standard errors leave that out.", "A stack has a gap if r²SCAN gives it over 0.3 eV at its one k-point. The others are averaged in, and the mean is unsound if they are the majority.", "By our own rule, a cell is partly crystallised if its cations' strongest Bragg peak is over half a perfect crystal's. Glassy ones have 0.15 to 0.4 of it, and some lie between.", "The hybrid's gaps of these glasses can miss those of real films by about 2 eV either way. Silica's is 9.9 eV against a measured 8.9 (Afanas'ev and Stesmans, 2000)."], "against_photoemission": "This very pair wasn't compared. In the check's Al₂O₃ on InAs, the insulator's conduction edge over the channel's valence edge is 0.26 eV above one group's measured value, and the barrier for holes is 0.80 eV above what follows from that group's gap of the insulator. This design may miss by another amount.", "this_stack": {"electron_barrier_ev": 2.682, "hole_barrier_ev": 2.641, "r2scan_gap_at_one_k_point_ev": 1.301}, "mean_of_all_stacks": {"electron_barrier_ev": 2.378, "hole_barrier_ev": 2.954, "percent_with_a_gap": 100.0}, "partly_crystallised": false, "strongest_bragg_peak_of_the_cations": 0.151, "mean_atom_of_the_channel_faces": {"bonds_to_insulator_anions": 2.438, "bonds_to_insulator_cations": 0.562, "bonds_along_the_face": 0.0, "share_with_under_four_bonds": 0.0}, "largest_force_left_ev_angstrom": 0.431, "quench_ps": 13.8, "structure_from_learned_potential": {"lattice_angstrom": [[12.219, 0.0, 0.0], [0.0, 12.219, 0.0], [0.0, 0.0, 31.923]], "sites_fractional": [["In", 0.0096, 0.9956, 0.482], ["In", 0.2483, 0.2242, 0.4647], ["In", 0.0086, 0.4885, 0.4674], ["In", 0.2933, 0.755, 0.4792], ["In", 0.5378, 0.0153, 0.4811], ["In", 0.7694, 0.237, 0.4717], ["In", 0.5522, 0.5177, 0.4858], ["In", 0.746, 0.7659, 0.4749], ["As", 0.1321, 0.3658, 0.422], ["As", 0.3954, 0.1119, 0.4279], ["As", 0.1394, 0.8679, 0.4363], ["As", 0.394, 0.6101, 0.4341], ["As", 0.6346, 0.3735, 0.4323], ["As", 0.8914, 0.1103, 0.4273], ["As", 0.6203, 0.879, 0.426], ["As", 0.8774, 0.6316, 0.4312], ["In", 0.9969, 0.2462, 0.3795], ["In", 0.2504, 0.9962, 0.3832], ["In", 0.0057, 0.7546, 0.3839], ["In", 0.2573, 0.5051, 0.3822], ["In", 0.5045, 0.2552, 0.3823], ["In", 0.7515, 0.001, 0.3812], ["In", 0.4961, 0.7462, 0.382], ["In", 0.7543, 0.5029, 0.383], ["As", 0.125, 0.125, 0.3349], ["As", 0.375, 0.375, 0.3349], ["As", 0.125, 0.625, 0.3349], ["As", 0.375, 0.875, 0.3349], ["As", 0.625, 0.125, 0.3349], ["As", 0.875, 0.375, 0.3349], ["As", 0.625, 0.625, 0.3349], ["As", 0.875, 0.875, 0.3349], ["In", 0.0, 0.0, 0.2871], ["In", 0.25, 0.25, 0.2871], ["In", 0.0, 0.5, 0.2871], ["In", 0.25, 0.75, 0.2871], ["In", 0.5, 0.0, 0.2871], ["In", 0.75, 0.25, 0.2871], ["In", 0.5, 0.5, 0.2871], ["In", 0.75, 0.75, 0.2871], ["As", 0.125, 0.375, 0.2392], ["As", 0.375, 0.125, 0.2392], ["As", 0.125, 0.875, 0.2392], ["As", 0.375, 0.625, 0.2392], ["As", 0.625, 0.375, 0.2392], ["As", 0.875, 0.125, 0.2392], ["As", 0.625, 0.875, 0.2392], ["As", 0.875, 0.625, 0.2392], ["In", 0.0, 0.25, 0.1914], ["In", 0.25, 0.0, 0.1914], ["In", 0.0, 0.75, 0.1914], ["In", 0.25, 0.5, 0.1914], ["In", 0.5, 0.25, 0.1914], ["In", 0.75, 0.0, 0.1914], ["In", 0.5, 0.75, 0.1914], ["In", 0.75, 0.5, 0.1914], ["As", 0.125, 0.125, 0.1435], ["As", 0.375, 0.375, 0.1435], ["As", 0.125, 0.625, 0.1435], ["As", 0.375, 0.875, 0.1435], ["As", 0.625, 0.125, 0.1435], ["As", 0.875, 0.375, 0.1435], ["As", 0.625, 0.625, 0.1435], ["As", 0.875, 0.875, 0.1435], ["In", 0.9999, 0.003, 0.0952], ["In", 0.2511, 0.2505, 0.0925], ["In", 0.9963, 0.5077, 0.0956], ["In", 0.2507, 0.7516, 0.0962], ["In", 0.497, 0.0039, 0.093], ["In", 0.7552, 0.2447, 0.0973], ["In", 0.4952, 0.5045, 0.095], ["In", 0.7473, 0.7531, 0.094], ["As", 0.1271, 0.3952, 0.0451], ["As", 0.368, 0.1225, 0.0411], ["As", 0.1375, 0.8881, 0.0496], ["As", 0.3745, 0.6356, 0.0449], ["As", 0.6284, 0.3733, 0.0547], ["As", 0.8816, 0.1329, 0.0453], ["As", 0.6365, 0.89, 0.0452], ["As", 0.8761, 0.6319, 0.0449], ["In", 0.9748, 0.2973, 0.0025], ["In", 0.2486, 0.99, 0.9869], ["In", 0.0025, 0.7747, 0.0043], ["In", 0.2247, 0.5438, 0.9956], ["In", 0.5221, 0.2398, 0.005], ["In", 0.761, 0.0174, 0.9922], ["In", 0.4974, 0.775, 0.0011], ["In", 0.7429, 0.4937, 0.0038], ["Al", 0.3191, 0.112, 0.7808], ["O", 0.3547, 0.1515, 0.8338], ["O", 0.3134, 0.9451, 0.5859], ["O", 0.1934, 0.5249, 0.5809], ["Al", 0.0959, 0.1857, 0.9138], ["O", 0.7282, 0.4697, 0.5325], ["O", 0.5217, 0.4307, 0.5411], ["O", 0.0205, 0.4525, 0.6456], ["O", 0.5278, 0.1408, 0.8965], ["O", 0.1876, 0.05, 0.7881], ["O", 0.3006, 0.7568, 0.903], ["O", 0.6295, 0.3852, 0.7332], ["Ti", 0.6405, 0.4161, 0.576], ["O", 0.6725, 0.2124, 0.6732], ["O", 0.25, 0.4647, 0.6534], ["O", 0.6712, 0.4103, 0.8297], ["O", 0.4833, 0.8398, 0.5964], ["Ti", 0.5528, 0.7721, 0.5451], ["Al", 0.1356, 0.5382, 0.633], ["O", 0.6944, 0.183, 0.7577], ["O", 0.6926, 0.0942, 0.503], ["Al", 0.0933, 0.6095, 0.7265], ["Al", 0.4654, 0.9848, 0.5966], ["Al", 0.1716, 0.1695, 0.5442], ["O", 0.765, 0.8157, 0.6729], ["O", 0.7745, 0.8486, 0.8463], ["O", 0.838, 0.8474, 0.5876], ["Ti", 0.7277, 0.8808, 0.7261], ["Al", 0.3387, 0.7151, 0.6747], ["O", 0.6121, 0.6719, 0.5042], ["Al", 0.6264, 0.4123, 0.8813], ["O", 0.2816, 0.3865, 0.8318], ["Ti", 0.8203, 0.0868, 0.7593], ["Al", 0.4074, 0.8471, 0.9195], ["Ti", 0.808, 0.942, 0.5468], ["O", 0.5519, 0.0502, 0.8185], ["Al", 0.4001, 0.4792, 0.8289], ["O", 0.4761, 0.445, 0.7847], ["O", 0.5057, 0.0255, 0.5443], ["Ti", 0.5623, 0.0971, 0.7632], ["O", 0.953, 0.6361, 0.7285], ["O", 0.1563, 0.653, 0.8659], ["Ti", 0.7383, 0.2822, 0.7129], ["O", 0.8228, 0.9912, 0.7141], ["Al", 0.4827, 0.3553, 0.7425], ["Ti", 0.6451, 0.6637, 0.932], ["Ti", 0.3465, 0.3252, 0.6462], ["Ti", 0.5305, 0.6272, 0.6162], ["O", 0.1157, 0.642, 0.6726], ["O", 0.7865, 0.5387, 0.7722], ["O", 0.0075, 0.2768, 0.9394], ["O", 0.408, 0.0134, 0.7597], ["O", 0.6671, 0.2679, 0.5852], ["Al", 0.7687, 0.8808, 0.9029], ["O", 0.4109, 0.9469, 0.8825], ["O", 0.4091, 0.0511, 0.6428], ["O", 0.1533, 0.8745, 0.9446], ["O", 0.9395, 0.6879, 0.8208], ["Ti", 0.2277, 0.4196, 0.5404], ["O", 0.0204, 0.7988, 0.8953], ["Al", 0.5449, 0.1282, 0.6604], ["O", 0.0534, 0.6502, 0.6011], ["Ti", 0.1444, 0.7379, 0.9185], ["O", 0.186, 0.9808, 0.6677], ["O", 0.0167, 0.8964, 0.8152], ["Al", 0.2837, 0.7119, 0.8513], ["Ti", 0.0256, 0.9535, 0.9264], ["O", 0.8694, 0.2001, 0.7238], ["O", 0.89, 0.2813, 0.5574], ["O", 0.6378, 0.1441, 0.9751], ["O", 0.0512, 0.4761, 0.8286], ["O", 0.1413, 0.6477, 0.7769], ["O", 0.4805, 0.2159, 0.7571], ["O", 0.3751, 0.851, 0.6842], ["O", 0.3921, 0.7851, 0.7603], ["O", 0.0644, 0.2468, 0.699], ["O", 0.3772, 0.3935, 0.7076], ["O", 0.6419, 0.6244, 0.9865], ["O", 0.8203, 0.7751, 0.7469], ["Ti", 0.5186, 0.743, 0.7917], ["Ti", 0.8812, 0.1013, 0.8641], ["O", 0.6916, 0.2968, 0.9064], ["O", 0.8418, 0.3822, 0.9709], ["Al", 0.4545, 0.0645, 0.8599], ["O", 0.2583, 0.7412, 0.6277], ["O", 0.3342, 0.3737, 0.4997], ["O", 0.2813, 0.6358, 0.7182], ["O", 0.0256, 0.0799, 0.8875], ["O", 0.1349, 0.3115, 0.5439], ["Ti", 0.8702, 0.4259, 0.5402], ["O", 0.1246, 0.466, 0.7225], ["O", 0.0806, 0.2736, 0.7883], ["Ti", 0.6596, 0.1299, 0.9167], ["O", 0.257, 0.2107, 0.6452], ["O", 0.518, 0.7545, 0.933], ["Ti", 0.0285, 0.9918, 0.5971], ["Al", 0.6693, 0.948, 0.8284], ["O", 0.0875, 0.8619, 0.5993], ["Al", 0.7717, 0.7577, 0.6226], ["O", 0.3823, 0.8893, 0.9718], ["Ti", 0.3317, 0.8007, 0.5795], ["O", 0.5832, 0.823, 0.7399], ["O", 0.3136, 0.18, 0.5329], ["O", 0.8955, 0.9445, 0.891], ["O", 0.8815, 0.3746, 0.4858], ["Al", 0.2505, 0.7452, 0.7637], ["O", 0.9389, 0.9204, 0.9719], ["O", 0.5866, 0.4893, 0.62], ["O", 0.2949, 0.4963, 0.9411], ["O", 0.6654, 0.8696, 0.5333], ["O", 0.8069, 0.4361, 0.6046], ["Ti", 0.2607, 0.0613, 0.6331], ["O", 0.4936, 0.3721, 0.9665], ["O", 0.3802, 0.6264, 0.8272], ["O", 0.7264, 0.0583, 0.8633], ["Al", 0.9286, 0.8279, 0.8476], ["Ti", 0.6232, 0.1271, 0.5575], ["O", 0.3387, 0.2694, 0.9129], ["O", 0.0322, 0.0535, 0.7245], ["O", 0.8965, 0.2287, 0.6439], ["O", 0.4574, 0.645, 0.663], ["Ti", 0.1103, 0.6226, 0.5494], ["O", 0.8672, 0.4076, 0.6961], ["O", 0.8958, 0.087, 0.8075], ["O", 0.1623, 0.5272, 0.5044], ["O", 0.86, 0.8845, 0.4958], ["O", 0.6914, 0.9694, 0.9348], ["Al", 0.9633, 0.1425, 0.6839], ["O", 0.4214, 0.8175, 0.5182], ["Al", 0.8664, 0.654, 0.7746], ["O", 0.1477, 0.0893, 0.5881], ["O", 0.7616, 0.7503, 0.9244], ["Al", 0.1241, 0.3591, 0.8291], ["O", 0.2164, 0.7338, 0.539], ["O", 0.9694, 0.5422, 0.5339], ["O", 0.6539, 0.7067, 0.598], ["O", 0.8911, 0.2529, 0.867], ["O", 0.2623, 0.205, 0.7451], ["O", 0.7051, 0.9786, 0.7752], ["O", 0.5384, 0.2235, 0.5243], ["Ti", 0.6532, 0.4845, 0.7835], ["Ti", 0.8474, 0.2852, 0.9201], ["Al", 0.2696, 0.4878, 0.707], ["O", 0.9727, 0.0364, 0.6448], ["Ti", 0.8735, 0.4941, 0.6486], ["O", 0.1272, 0.123, 0.4948], ["O", 0.6612, 0.5347, 0.906], ["O", 0.7751, 0.0841, 0.5762], ["Ti", 0.4151, 0.2938, 0.5386], ["Al", 0.1444, 0.9145, 0.7964], ["O", 0.1515, 0.259, 0.8703], ["Ti", 0.1217, 0.1744, 0.7518], ["Al", 0.0671, 0.6134, 0.8252], ["O", 0.476, 0.4324, 0.8754], ["Ti", 0.8154, 0.22, 0.5997], ["O", 0.8281, 0.1435, 0.9307], ["O", 0.2419, 0.8137, 0.8152], ["Ti", 0.3979, 0.3984, 0.9269], ["O", 0.4719, 0.256, 0.6517], ["O", 0.3432, 0.3572, 0.5845], ["O", 0.4459, 0.6554, 0.5708], ["O", 0.9579, 0.0101, 0.5452], ["Ti", 0.4545, 0.9027, 0.7248], ["O", 0.111, 0.6593, 0.9665], ["O", 0.5676, 0.838, 0.8275], ["O", 0.586, 0.0667, 0.6116], ["O", 0.5621, 0.0292, 0.706], ["Al", 0.2947, 0.2612, 0.8619], ["Al", 0.0874, 0.9308, 0.7041], ["O", 0.1617, 0.8545, 0.7429], ["Al", 0.0988, 0.7579, 0.6372], ["O", 0.0095, 0.822, 0.6787], ["Al", 0.0215, 0.381, 0.6969], ["Al", 0.8917, 0.7422, 0.6951], ["O", 0.8534, 0.6479, 0.6492], ["O", 0.141, 0.0829, 0.9499], ["O", 0.5987, 0.6242, 0.7918]]}, "structure_after_r2scan": {"lattice_angstrom": [[12.219, 0.0, 0.0], [0.0, 12.219, 0.0], [0.0, 0.0, 31.923]], "sites_fractional": [["In", 0.0022, 0.0013, 0.4818], ["In", 0.2468, 0.2258, 0.4654], ["In", 0.9973, 0.4771, 0.4718], ["In", 0.2764, 0.7522, 0.4814], ["In", 0.5315, 0.0172, 0.484], ["In", 0.7535, 0.2548, 0.4775], ["In", 0.5244, 0.5187, 0.4834], ["In", 0.7371, 0.7511, 0.4742], ["As", 0.1256, 0.3636, 0.4237], ["As", 0.3936, 0.1117, 0.4289], ["As", 0.1315, 0.8698, 0.4368], ["As", 0.3793, 0.6151, 0.4332], ["As", 0.626, 0.3801, 0.4317], ["As", 0.8737, 0.1182, 0.4321], ["As", 0.616, 0.8786, 0.4289], ["As", 0.8749, 0.6227, 0.4326], ["In", 0.9914, 0.2403, 0.3815], ["In", 0.2486, 0.9951, 0.3838], ["In", 0.0024, 0.7508, 0.3849], ["In", 0.2502, 0.4991, 0.3822], ["In", 0.5033, 0.2537, 0.3825], ["In", 0.7494, 0.9992, 0.3829], ["In", 0.4943, 0.7464, 0.3829], ["In", 0.7517, 0.5004, 0.3825], ["As", 0.125, 0.125, 0.3349], ["As", 0.375, 0.375, 0.3349], ["As", 0.125, 0.625, 0.3349], ["As", 0.375, 0.875, 0.3349], ["As", 0.625, 0.125, 0.3349], ["As", 0.875, 0.375, 0.3349], ["As", 0.625, 0.625, 0.3349], ["As", 0.875, 0.875, 0.3349], ["In", 0.0, 0.0, 0.2871], ["In", 0.25, 0.25, 0.2871], ["In", 0.0, 0.5, 0.2871], ["In", 0.25, 0.75, 0.2871], ["In", 0.5, 0.0, 0.2871], ["In", 0.75, 0.25, 0.2871], ["In", 0.5, 0.5, 0.2871], ["In", 0.75, 0.75, 0.2871], ["As", 0.125, 0.375, 0.2392], ["As", 0.375, 0.125, 0.2392], ["As", 0.125, 0.875, 0.2392], ["As", 0.375, 0.625, 0.2392], ["As", 0.625, 0.375, 0.2392], ["As", 0.875, 0.125, 0.2392], ["As", 0.625, 0.875, 0.2392], ["As", 0.875, 0.625, 0.2392], ["In", 0.0, 0.25, 0.1914], ["In", 0.25, 0.0, 0.1914], ["In", 0.0, 0.75, 0.1914], ["In", 0.25, 0.5, 0.1914], ["In", 0.5, 0.25, 0.1914], ["In", 0.75, 0.0, 0.1914], ["In", 0.5, 0.75, 0.1914], ["In", 0.75, 0.5, 0.1914], ["As", 0.125, 0.125, 0.1435], ["As", 0.375, 0.375, 0.1435], ["As", 0.125, 0.625, 0.1435], ["As", 0.375, 0.875, 0.1435], ["As", 0.625, 0.125, 0.1435], ["As", 0.875, 0.375, 0.1435], ["As", 0.625, 0.625, 0.1435], ["As", 0.875, 0.875, 0.1435], ["In", 0.9991, 0.0036, 0.0954], ["In", 0.2488, 0.2511, 0.093], ["In", 0.9916, 0.5103, 0.0944], ["In", 0.2502, 0.7513, 0.0962], ["In", 0.494, 0.0056, 0.094], ["In", 0.7533, 0.2477, 0.0965], ["In", 0.4942, 0.5055, 0.0948], ["In", 0.7483, 0.7492, 0.0934], ["As", 0.1232, 0.3924, 0.0457], ["As", 0.3602, 0.1184, 0.0424], ["As", 0.1322, 0.8837, 0.0504], ["As", 0.3718, 0.6338, 0.045], ["As", 0.6271, 0.3777, 0.0531], ["As", 0.8802, 0.1332, 0.046], ["As", 0.6315, 0.8887, 0.0482], ["As", 0.8616, 0.6202, 0.0417], ["In", 0.9689, 0.2974, 0.0027], ["In", 0.2405, 0.9836, 0.988], ["In", 0.9943, 0.7656, 0.0079], ["In", 0.2192, 0.5415, 0.9973], ["In", 0.5132, 0.2393, 0.0089], ["In", 0.7559, 0.0131, 0.9969], ["In", 0.4943, 0.776, 0.0027], ["In", 0.7168, 0.4863, 0.9911], ["Al", 0.3079, 0.0993, 0.7818], ["O", 0.3447, 0.1412, 0.8348], ["O", 0.3049, 0.938, 0.5884], ["O", 0.1833, 0.5222, 0.5823], ["Al", 0.0858, 0.1759, 0.915], ["O", 0.7308, 0.388, 0.5322], ["O", 0.516, 0.4262, 0.5372], ["O", 0.0171, 0.4426, 0.6473], ["O", 0.516, 0.1288, 0.8997], ["O", 0.1757, 0.0386, 0.7892], ["O", 0.2908, 0.7454, 0.9044], ["O", 0.6264, 0.3731, 0.737], ["Ti", 0.6295, 0.3666, 0.5743], ["O", 0.6416, 0.1936, 0.6845], ["O", 0.2437, 0.4588, 0.6559], ["O", 0.6703, 0.4157, 0.8374], ["O", 0.4729, 0.8314, 0.5971], ["Ti", 0.5415, 0.759, 0.5471], ["Al", 0.1293, 0.5317, 0.635], ["O", 0.684, 0.1714, 0.7636], ["O", 0.6628, 0.1211, 0.5061], ["Al", 0.0806, 0.5989, 0.7287], ["Al", 0.4567, 0.9762, 0.5981], ["Al", 0.1705, 0.1698, 0.5441], ["O", 0.7506, 0.8119, 0.6726], ["O", 0.7676, 0.8369, 0.8464], ["O", 0.834, 0.8106, 0.5886], ["Ti", 0.7116, 0.8799, 0.7239], ["Al", 0.3347, 0.6976, 0.6743], ["O", 0.6051, 0.6623, 0.5064], ["Al", 0.6193, 0.4064, 0.888], ["O", 0.2749, 0.376, 0.8344], ["Ti", 0.8067, 0.0764, 0.7642], ["Al", 0.3932, 0.8403, 0.9204], ["Ti", 0.8032, 0.9082, 0.5496], ["O", 0.5436, 0.0399, 0.8203], ["Al", 0.394, 0.4679, 0.8314], ["O", 0.4725, 0.4276, 0.7886], ["O", 0.5002, 0.0269, 0.5478], ["Ti", 0.5531, 0.085, 0.765], ["O", 0.9433, 0.6345, 0.7315], ["O", 0.1439, 0.6443, 0.8676], ["Ti", 0.7314, 0.2669, 0.7143], ["O", 0.8073, 0.9935, 0.7139], ["Al", 0.4792, 0.3432, 0.7448], ["Ti", 0.6322, 0.6654, 0.9342], ["Ti", 0.339, 0.3175, 0.6489], ["Ti", 0.5211, 0.5934, 0.6137], ["O", 0.1085, 0.6351, 0.6758], ["O", 0.775, 0.5375, 0.7743], ["O", 0.9962, 0.2664, 0.94], ["O", 0.3975, 0.9997, 0.762], ["O", 0.7028, 0.2338, 0.5953], ["Al", 0.7505, 0.8867, 0.9024], ["O", 0.3946, 0.9409, 0.8838], ["O", 0.3992, 0.0398, 0.6459], ["O", 0.1492, 0.8686, 0.9443], ["O", 0.9292, 0.6782, 0.8229], ["Ti", 0.217, 0.4236, 0.5388], ["O", 0.0069, 0.7869, 0.8993], ["Al", 0.5296, 0.1112, 0.6645], ["O", 0.0414, 0.6433, 0.6049], ["Ti", 0.1344, 0.73, 0.9202], ["O", 0.168, 0.9774, 0.6676], ["O", 0.0106, 0.8833, 0.819], ["Al", 0.2726, 0.6996, 0.8529], ["Ti", 0.0175, 0.9427, 0.929], ["O", 0.8641, 0.195, 0.7352], ["O", 0.9204, 0.2624, 0.5757], ["O", 0.6279, 0.1395, 0.9798], ["O", 0.0437, 0.4654, 0.8302], ["O", 0.1327, 0.6363, 0.7785], ["O", 0.4691, 0.2029, 0.758], ["O", 0.3692, 0.8331, 0.6858], ["O", 0.3836, 0.7734, 0.7635], ["O", 0.0475, 0.2357, 0.6998], ["O", 0.3706, 0.3831, 0.7105], ["O", 0.6306, 0.6434, 0.99], ["O", 0.8069, 0.7734, 0.7469], ["Ti", 0.5116, 0.732, 0.7934], ["Ti", 0.8701, 0.0858, 0.8686], ["O", 0.6792, 0.2856, 0.9105], ["O", 0.8348, 0.3739, 0.9704], ["Al", 0.4454, 0.0556, 0.8613], ["O", 0.2501, 0.7298, 0.629], ["O", 0.3272, 0.3803, 0.5015], ["O", 0.2797, 0.6245, 0.7201], ["O", 0.015, 0.0695, 0.8896], ["O", 0.1301, 0.3105, 0.5435], ["Ti", 0.8802, 0.3935, 0.5502], ["O", 0.1171, 0.4564, 0.7248], ["O", 0.078, 0.2629, 0.7893], ["Ti", 0.6455, 0.1181, 0.9224], ["O", 0.2476, 0.2036, 0.6471], ["O", 0.5058, 0.7498, 0.9324], ["Ti", 0.0293, 0.9893, 0.5966], ["Al", 0.6588, 0.9319, 0.8291], ["O", 0.0786, 0.8573, 0.6033], ["Al", 0.7568, 0.7374, 0.6252], ["O", 0.3742, 0.8829, 0.9732], ["Ti", 0.3236, 0.7926, 0.5805], ["O", 0.5744, 0.8082, 0.7429], ["O", 0.3128, 0.1844, 0.5327], ["O", 0.8857, 0.9332, 0.8945], ["O", 0.9013, 0.3451, 0.4951], ["Al", 0.2428, 0.7325, 0.7651], ["O", 0.9368, 0.9132, 0.9756], ["O", 0.5779, 0.4548, 0.6161], ["O", 0.2824, 0.4897, 0.9422], ["O", 0.656, 0.8596, 0.5382], ["O", 0.8055, 0.4422, 0.6044], ["Ti", 0.2522, 0.0549, 0.6343], ["O", 0.4798, 0.3698, 0.9694], ["O", 0.3672, 0.6121, 0.8291], ["O", 0.711, 0.0272, 0.87], ["Al", 0.9181, 0.8172, 0.8504], ["Ti", 0.6299, 0.1115, 0.5664], ["O", 0.3297, 0.2621, 0.9147], ["O", 0.0178, 0.0405, 0.7244], ["O", 0.8403, 0.2215, 0.6609], ["O", 0.4492, 0.6211, 0.6604], ["Ti", 0.0946, 0.6188, 0.5523], ["O", 0.8659, 0.4073, 0.6988], ["O", 0.8798, 0.0657, 0.8125], ["O", 0.15, 0.531, 0.5052], ["O", 0.8517, 0.8657, 0.4976], ["O", 0.68, 0.9619, 0.942], ["Al", 0.9397, 0.1337, 0.6894], ["O", 0.4083, 0.8073, 0.5214], ["Al", 0.8541, 0.6538, 0.7762], ["O", 0.1469, 0.0857, 0.5874], ["O", 0.7433, 0.7519, 0.9234], ["Al", 0.1177, 0.3494, 0.8305], ["O", 0.2015, 0.7299, 0.5415], ["O", 0.9623, 0.5228, 0.54], ["O", 0.6387, 0.6853, 0.601], ["O", 0.877, 0.2383, 0.8685], ["O", 0.2511, 0.1876, 0.7439], ["O", 0.6932, 0.9647, 0.7764], ["O", 0.5381, 0.2399, 0.559], ["Ti", 0.6484, 0.4739, 0.7877], ["Ti", 0.8367, 0.2729, 0.9214], ["Al", 0.2629, 0.4784, 0.7097], ["O", 0.9472, 0.064, 0.6367], ["Ti", 0.87, 0.4883, 0.6502], ["O", 0.126, 0.1201, 0.4957], ["O", 0.6585, 0.5142, 0.9226], ["O", 0.7723, 0.0478, 0.5759], ["Ti", 0.4076, 0.302, 0.5442], ["Al", 0.136, 0.9021, 0.7987], ["O", 0.1424, 0.2483, 0.8716], ["Ti", 0.1107, 0.1631, 0.7519], ["Al", 0.0564, 0.6031, 0.8266], ["O", 0.4712, 0.4299, 0.8791], ["Ti", 0.8404, 0.172, 0.6079], ["O", 0.8161, 0.1304, 0.9325], ["O", 0.2332, 0.8016, 0.8168], ["Ti", 0.3861, 0.3926, 0.9287], ["O", 0.4596, 0.2425, 0.6532], ["O", 0.333, 0.359, 0.5872], ["O", 0.4356, 0.6429, 0.5709], ["O", 0.9601, 0.9914, 0.5464], ["Ti", 0.4445, 0.8867, 0.7276], ["O", 0.1054, 0.6572, 0.9701], ["O", 0.5561, 0.8249, 0.8311], ["O", 0.5807, 0.047, 0.6176], ["O", 0.5546, 0.0069, 0.7091], ["Al", 0.2857, 0.2499, 0.8638], ["Al", 0.0807, 0.9196, 0.7066], ["O", 0.155, 0.8441, 0.7446], ["Al", 0.0898, 0.7501, 0.6399], ["O", 0.9986, 0.8176, 0.6803], ["Al", 0.014, 0.373, 0.6986], ["Al", 0.8797, 0.7379, 0.6972], ["O", 0.8414, 0.64, 0.6544], ["O", 0.1312, 0.0762, 0.9519], ["O", 0.5859, 0.6101, 0.7966]]}, "definitions": "The barrier for holes is the channel's valence edge less the insulator's, and that for electrons is the insulator's conduction edge less the channel's. By our own rule, the glass's valence edge passes over one filled level for every 20 anions, which in oxides usually puts it 0.2 to 0.7 eV under the highest, and with nitrogen can put it further. Its conduction edge passes over up to as many empty levels that are spread over fewer than ten atoms.", "run_times": ["r²SCAN and HSE06 on the channel's crystal in our DFT code (8 atoms): 52 s on 16 vCPUs (AMD EPYC).", "melt, quench and vibrations of the glass with PET-MAD, 6 runs (110 atoms): 818 to 1,363 s each on 4 vCPUs (Intel Xeon).", "r²SCAN relaxation of the glass in our DFT code, 6 runs (110 atoms): 114 to 442 s each on 16 vCPUs (AMD EPYC, Intel Xeon).", "levels of the glass in our DFT code, once with HSE06 and twice with dielectric-dependent PBE0, 6 runs (110 atoms): 258 to 387 s each on 16 vCPUs (AMD EPYC, Intel Xeon).", "melt and quench of the insulator on the channel with PET-MAD, 10 runs (265 atoms): 647 to 1,801 s each on 16 vCPUs (AMD EPYC, Intel Xeon).", "r²SCAN relaxation of the stack in our DFT code, 10 runs (265 atoms): 311 to 1,133 s each on 16 vCPUs (AMD EPYC, Intel Xeon)."]}